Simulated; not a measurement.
{"formula": "SrZrF6", "space_group": "Fm-3m", "property": "effective masses", "method": {"name": "r²SCAN without spin–orbit coupling or phonons, as the bare bands' conductivity masses, averaged over each edge's carriers at 300 K", "program": "The DFT code and BoltzTraP2 26.3.1"}, "notes": ["The distance to the next band is the least at one k-point, among the states within 0.1 eV of the edge.", "The remaining notes are on the crystal's structure and ground state.", "The gap of a halide in r²SCAN is typically 25 to 35% too narrow, by our tests."], "caution": "Some of these results are doubtful; see the notes after them.", "structure": {"cell": {"a": 8.864}, "sites": [["Sr", "4a", 0, 0, 0], ["Zr", "4b", 0.5, 0.5, 0.5], ["F", "24e", 0.2726, 0, 0]], "relaxed_in": "r²SCAN", "starting_structure": "a calculated one from the Open Quantum Materials Database"}, "values": {"electron_mass_mₑ": 5.1, "electron_density_of_states_mass_mₑ": 14, "effective_density_of_conduction_states_at_300_K_per_cm3": 1.4e+21, "conduction_bottom_at": "Γ", "distance_to_the_next_conduction_band_eV": 0.0, "hole_mass_mₑ": 7.9, "hole_density_of_states_mass_mₑ": 25, "effective_density_of_valence_states_at_300_K_per_cm3": 3.2e+21, "valence_top_at": "Γ", "distance_to_the_next_valence_band_eV": 0.0}, "ground_state": {"method": "r²SCAN", "program": "dft", "energy_above_hull_meV_per_atom": 58, "magnetic_order": "none"}, "notes_on_the_results": {"notes": ["Three bands meet at the conduction bottom, to within 5 meV.", "Three bands meet at the valence top, to within 5 meV.", "The remaining notes are on the crystal's structure and ground state.", "The crystal lies 58 meV per atom above another structure of this formula, one from the Materials Project in space group Cmme."], "on_the_method": {"known_error": "We have no test on bands as narrow as its electrons' and holes', whose masses depend strongly on the functional, and whose real carriers often hop as small polarons."}}, "run_times": {"this_property": ["r²SCAN single point with band energies, 4 runs (8 atoms, 4×4×4 k-mesh): from 5 s (bands at 1 k-point) to 13 s (bands at 59 k-points) on 4 vCPUs, summing to 38 s.", "r²SCAN single point with band energies, 2 runs (8 atoms, 4×4×4 k-mesh, bands at 320 k-points): 5 to 10 s each on 16 vCPUs.", "BoltzTraP2, band interpolation and Boltzmann transport (8 atoms, 13 bands, 162 irreducible k-points): 8 s on 4 vCPUs (AMD EPYC).", "Together these used 7.1 vCPU-minutes."]}}